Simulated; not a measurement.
{"formula": "Cs4KLiFe2F12", "space_group": "R-3m", "property": "magnetic ordering temperature, exchange couplings and magnons", "method": {"name": "r²SCAN+U (U = 2.5 eV on Fe) fit to collinear orders' energies, with a classical Monte Carlo", "program": "The DFT code and UppASD 6.0.2", "known_error": "On oxides and fluorides with a U it was mostly too low, and came within a quarter of the measured ordering temperature for 7 of 9 in our first test but only 1 of 11 in a second, where it gave 0.1 to 2 times the measured one, and it was far too high for a ferromagnetic iodide."}, "notes": ["These values belong to the calculated collinear order, which may well not be the real one, and another order would have others.", "The couplings are from the energies of collinear orders, with the relaxed crystal held. 12 runs were made, in cells of up to 40 atoms. The k-meshes have 16 to 32 points.", "The Curie–Weiss temperature is much rougher than an ordering temperature, and can have the wrong sign where couplings compete.", "A coupling's neighbours are the number of such pairs that an atom of its first site has, on average.", "With the same couplings, quantum spins S would have mean-field and Curie–Weiss temperatures (S + 1)/S times as large as these classical ones.", "With a U the couplings and magnons may still be too strong. Classical spins order too low, which can hide that in the temperature.", "The remaining notes are on the crystal's structure and ground state.", "In our tests on five chlorides and bromides, the gap in r²SCAN with a U was up to 1.5 eV too narrow. We have tested no fluoride, whose gap may be several eV too narrow.", "r²SCAN+U can choose the wrong magnetic order, or give one to a crystal that really has none."], "caution": "Some of these results are doubtful; see the notes after them.", "structure": {"cell": {"a": 6.344, "c": 30.877}, "sites": [["Cs", "6c", 0, 0, 0.1333], ["Cs", "6c", 0, 0, 0.2855], ["K", "3a", 0, 0, 0], ["Li", "3b", 0, 0, 0.5], ["Fe", "6c", 0, 0, 0.4159], ["F", "18h", 0.1384, 0.8616, 0.4565], ["F", "18h", 0.1457, 0.8543, 0.6184]], "relaxed_in": "r²SCAN+U (U = 2.5 eV on Fe)", "starting_structure": "a calculated one from the Materials Project"}, "values": {"neel_temperature_K": 0.46, "mean_field_temperature_K": 0.82, "curie_weiss_temperature_K": -1.1, "model_keeps_the_order": true, "magnon_bandwidth_meV": 0.098, "mean_spins_with_what_they_induce_μB": {"Fe": 5.0}, "chief_couplings": [{"pair": "Fe–Fe", "distance_Å": 5.19, "neighbours": 1, "spins": "opposed", "J_meV": -0.11}, {"pair": "Fe–Fe", "distance_Å": 6.28, "neighbours": 3, "spins": "opposed", "J_meV": -0.01}, {"pair": "Fe–Fe", "distance_Å": 6.34, "neighbours": 6, "spins": "parallel", "J_meV": -0.01}, {"pair": "Fe–Fe", "distance_Å": 8.2, "neighbours": 6, "spins": "opposed", "J_meV": 0.0}, {"pair": "Fe–Fe", "distance_Å": 8.93, "neighbours": 3, "spins": "opposed", "J_meV": -0.03}]}, "ground_state": {"method": "r²SCAN+U", "program": "dft", "energy_above_hull_meV_per_atom": 0, "magnetic_order": "antiferromagnetic", "kind_of_order_is_decided_in_this_method": false}, "notes_on_the_results": {"notes": ["They are fitted to E = −Σ J e·e over pairs of unit vectors, so a positive J favours parallel spins. There are 5 couplings, out to 8.9 Å, which take in those of longer bonds. The fit misses the energies by 0.00 meV per spin, where those energies span 0.24 meV per spin.", "All of one atom's couplings add up to: Fe +0.21 meV. In such a sum each counts as positive where it favours this order. In the model, parallel spins lie 0.24 meV per spin above this order, with the structure held.", "In the model this order is stable against every small turn, so no spiral, canting or other order lies lower.", "The order's stiffness depends on distant couplings, which stand in for all longer ones, so the Monte Carlo's figure is rough.", "The magnons are from linear spin-wave theory without anisotropy, and long waves travel at 0.08 km/s in the fastest direction and 0.05 in the slowest. But the long waves depend too much on distant couplings for that to be given as a value.", "The remaining notes are on the crystal's structure and ground state.", "The magnetic order is undecided, since the lowest states are too close to rank with confidence.", "The gap depends on the order: in r²SCAN+U and on the same k-points, another state, with a net moment of 10.0 μB per formula unit, has a gap that is 0.08 eV narrower."]}, "run_times": {"this_property": ["r²SCAN+U single point, 2 runs (20 atoms, 32 k-points, spin-polarised): 20 to 24 s each on 4 vCPUs (AMD EPYC).", "r²SCAN+U single point, 10 runs (40 atoms, spin-polarised): from 9 s to 18 s (both of those: 16 k-points) on 16 vCPUs (AMD EPYC), summing to 2.3 min.", "UppASD, classical Heisenberg Monte Carlo temperature scan with the model's ground state and spin waves (2 spins and 19 couplings per cell, supercells of some thousands of spins): 24 s on 16 vCPUs (AMD EPYC).", "Together these used 47 vCPU-minutes."]}}